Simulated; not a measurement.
{"formula": "TaRu3", "space_group": "Pnma", "property": "plasma frequency and Fermi velocity", "method": {"name": "r²SCAN", "program": "The DFT code and BoltzTraP2 26.3.1", "known_error": "In our tests on 28 metals, its plasma frequencies missed the measured ones by 13% in the median and were mostly too high, most of all in the magnets Fe and FeSn, at 1.7 and 2.6 times the measured."}, "notes": ["BoltzTraP2 interpolated the bands from 2688 irreducible k-points. The sums over the Fermi surface are at 300 K, without spin–orbit coupling. The plasma frequency is Drude's, unscreened. All electrons are taken to have one mean free path λ, which isn't calculated. Correlations that make electrons heavier are left out."], "caution": "The crystal's structure or ground state is in some doubt; see the notes after the results.", "structure": {"cell": {"a": 4.839, "b": 8.797, "c": 5.477}, "sites": [["Ta", "4c", 0.0826, 0.25, 0.108], ["Ru", "4c", 0.087, 0.25, 0.6128], ["Ru", "8d", 0.2336, 0.5064, 0.3678]], "relaxed_in": "r²SCAN", "starting_structure": "a calculated one from the Alexandria database"}, "values": {"plasma_frequency_eV": 3.9, "rms_fermi_velocity_1e5_m_per_s": 3.5, "resistivity_times_mean_free_path_1e-16_ohm_m2": 12.6, "lowest_plasma_frequency_eV": 3.12, "highest_plasma_frequency_eV": 4.66, "resistivity_times_mean_free_path_along_best_axis_1e-16_ohm_m2": 9.5, "resistivity_times_mean_free_path_along_worst_axis_1e-16_ohm_m2": 16.9}, "ground_state": {"method": "r²SCAN", "program": "dft", "energy_above_hull_meV_per_atom": 108, "magnetic_order": "none"}, "notes_on_the_results": {"notes": ["The plasma frequency is 4.66 eV along c, 3.77 along a and 3.12 along b, with a root mean square of 3.90. On their own k-mesh, these sums have 0.69 states per eV and atom at the Fermi level.", "The resistivity times λ is 9.50 × 10⁻¹⁶ Ω m² along c, 13.7 along a and 16.9 along b, with a harmonic mean of 12.6.", "The remaining notes are on the crystal's structure and ground state.", "Another structure of this formula, one from the Materials Project in space group Pm-3m, lies 43 meV per atom below the crystal."]}, "run_times": {"this_property": ["r²SCAN single point with band energies, 13 runs (16 atoms, 180 k-points): from 13 s (bands at 72 k-points) to 1.7 min (bands at 672 k-points) on 16 vCPUs, summing to 7.9 min.", "BoltzTraP2, band interpolation and Boltzmann transport, 5 runs (16 atoms, 12 bands): from 4 s (165 irreducible k-points) to 62 s (2,688 irreducible k-points) on 4 vCPUs (AMD EPYC), summing to 87 s.", "Together these used 2.2 vCPU-hours."]}}